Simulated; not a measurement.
{"formula": "Rb3Co2F9", "space_group": "C2", "property": "refractive index and optical absorption", "method": {"name": "r²SCAN+U by independent particles, moved to HSE06's gap, without excitons, local fields, phonons or spin–orbit coupling", "program": "dft", "known_error": "We have no test on magnets, and in our tests on 54 other crystals with direct gaps over 1.2 eV, it missed the refractive index measured below the gap by 3% on average."}, "notes": ["In a magnet one shift for all transitions is crude, and those within an ion's own shell, which colour many such crystals, are missing.", "The onsets share the error of HSE06's gap. In our tests on 44 magnetic insulators of 3d metals, HSE06 missed the measured gap, mostly an edge of absorption, by 0.7 eV on average, and was usually too wide.", "Coordinates of k are in the reciprocal axes of the conventional cell.", "The remaining notes are on the crystal's structure and ground state.", "In our tests on five chlorides and bromides, the gap in r²SCAN with a U was up to 1.5 eV too narrow. We have tested no fluoride, whose gap may be several eV too narrow.", "r²SCAN+U can choose the wrong magnetic order, or give one to a crystal that really has none.", "With a U, an order of the d orbitals can distort a crystal far more than it really does."], "values": {"refractive_index_at_long_wavelengths": 1.54, "electronic_permittivity": 2.38, "refractive_index_at_589_nm": 1.57, "refractive_index_at_589_nm_by_polarisation": {"along c": 1.56, "along b": 1.57, "along a": 1.57}, "birefringence_at_long_wavelengths": 0.01, "birefringence_at_589_nm": 0.011, "abbe_number": 32, "onset_of_direct_absorption_at_1_per_μm_eV": 4.27, "onset_above_band_gap_eV": 0.19, "onset_of_direct_absorption_at_10_per_μm_eV": 4.91, "direct_absorption_at_589_nm_per_μm": 0, "efficiency_of_an_ideal_solar_cell_0.5_μm_thick_by_direct_absorption_percent": 0.0}, "structure": {"cell": {"a": 10.148, "b": 5.84, "c": 7.43, "beta": 90.15}, "sites": [["Rb", "2a", 0, 0, 0], ["Rb", "4c", 0.1663, 0.5111, 0.6377], ["Co", "4c", 0.1668, 0.5047, 0.1556], ["F", "2a", 0, 0.502, 0], ["F", "4c", 0.0884, 0.2797, 0.2881], ["F", "4c", 0.0913, 0.7366, 0.2951], ["F", "4c", 0.18, 0.0131, 0.7104], ["F", "4c", 0.2462, 0.7403, 0.9949]], "relaxed_in": "r²SCAN+U (U = 2.3 eV on Co)", "starting_structure": "a calculated one from the Alexandria database"}, "ground_state": {"method": "r²SCAN+U", "program": "dft", "energy_above_hull_meV_per_atom": 27, "magnetic_order": "antiferromagnetic"}, "notes_on_the_results": {"notes": ["Every transition is moved up by 1.62 eV, which makes the least direct gap 4.08 eV, as in HSE06. That is also its band gap, to within 0.02 eV.", "The transition across r²SCAN+U's least direct gap, at the zone-boundary point k = (0.5, 0.5, −0.5), is forbidden or nearly so: its Kane energy 2|p|²/m is under 0.01 eV. No transition at that point up to 3.0 eV higher has a mean Kane energy of 1 eV.", "Some polarisation reaches 1 per μm at 4.09 eV, and at 4.27 eV all of them do, a spread of 0.18 eV. The first polarisation lies along b and the last at 17° from c, 73° apart. In between, the strongest absorption falls back to 0.11 per μm, at 4.22 eV.", "Up to 11 eV, the mean ε₂, smoothed by 0.1 eV, has 6 peaks, of which the lowest in energy and the most prominent are 0.35 at 4.5 eV, 1.9 at 5.5 eV, 1.4 at 6.6 eV and 1.6 at 8.0 eV.", "The remaining notes are on the crystal's structure and ground state.", "The crystal's relaxation began in space group P-3m1 with 14 atoms in the primitive cell, and didn't keep that symmetry."]}, "run_times": {"this_property": ["HSE06 single point with band energies (14 atoms, 36 k-points, bands at 4 k-points, spin-polarised): 66 s on 16 vCPUs (AMD EPYC).", "r²SCAN+U single point with independent-particle optics (14 atoms, 180 k-points, 90-point k-mesh for the optics, 118 bands, k·p interpolation between the k-points, spin-polarised): 2.4 min on 16 vCPUs (Intel Xeon).", "r²SCAN+U single point with independent-particle optics (14 atoms, 180 k-points, 1 k-point for the optics, 32 empty bands, spin-polarised): 2.3 min on 16 vCPUs (Intel Xeon).", "Together these used 92 vCPU-minutes."]}}